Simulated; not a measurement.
{"formula": "KZnF3", "space_group": "Pm-3m", "property": "a first look at the mean thermal expansion and, from orthorhombic up, each axis's", "method": {"name": "quasi-harmonic phonons in a learned potential, starting from the crystal as relaxed in r²SCAN", "program": "the learned potential PET-MAD", "settings": {"potential": "PET-MAD"}, "run_in": "PET-MAD", "by_quantity": ["bulk modulus: PET-MAD, Reuss's bound at 300 K, on a structure that the potential relaxed and DFT didn't", "Grüneisen parameter, linear thermal expansion: PET-MAD, quasi-harmonic to first order, on a structure that the potential relaxed and DFT didn't, at 300 K", "heat capacity: PET-MAD, quasi-harmonic to first order, at constant pressure, on a structure that the potential relaxed and DFT didn't, at 300 K", "mean linear thermal expansion: PET-MAD, quasi-harmonic to first order, on a structure that the potential relaxed and DFT didn't"], "in_general": "The potential, not DFT, relaxes the crystal, whose phonons are calculated with it pulled and pushed. Grüneisen's relation gives the expansion, at the volume of 0 K. A potential's phonons can change erratically with strain. Which axis expands most is often wrong. The potential gives the forces and stresses. Our own scripts relax the crystal and take its compliance and force constants by finite differences, phonopy interpolates those, and the scripts sum over the modes.", "caveats": ["This first-order formula was chosen here over the full quasi-harmonic one because it matched measured expansions better, and this crystal may have been among those compared."]}, "structure": {"cell": {"a": 4.046}, "sites": [["K", "1a", 0, 0, 0], ["Zn", "1b", 0.5, 0.5, 0.5], ["F", "3c", 0, 0.5, 0.5]], "relaxed_in": "r²SCAN", "starting_structure": "a measured one from the Crystallography Open Database"}, "values": {"mean_linear_thermal_expansion_at_300_K_by_a_learned_potential_in_10⁻⁶/K": 16.1, "mean_linear_thermal_expansion_from_300_to_1000_K_by_a_learned_potential_in_10⁻⁶/K": 17.6, "mean_Grüneisen_parameter_at_300_K_by_a_learned_potential": 1.39, "thermal_pressure_coefficient_at_300_K_by_a_learned_potential_in_MPa/K": 3.89, "Reuss_bulk_modulus_at_300_K_by_a_learned_potential_in_GPa": "77.6 (and 83.8 at 0 K without vibrations)", "heat_capacity_at_constant_pressure_at_300_K_by_a_learned_potential_in_J/(K·mol_of_atoms)": 22.9, "thermal_expansion_along_a_at_300_K_by_a_learned_potential_in_10⁻⁶/K": 16.1, "thermal_expansion_along_b_at_300_K_by_a_learned_potential_in_10⁻⁶/K": 16.1, "thermal_expansion_along_c_at_300_K_by_a_learned_potential_in_10⁻⁶/K": 16.1}, "notes_on_the_results": {"notes": ["Thermal expansion, quasi-harmonic to first order, in the learned potential PET-MAD, which learned r²SCAN. The potential itself relaxed the crystal, to 13.23 Å³ per atom, and every value here is for that structure, which DFT didn't relax. The phonons are on a dense mesh, with the crystal pulled and pushed a little. It leaves out electrons, spins, defects, melting and other changes of phase, and any anharmonicity beyond the modes' shift with strain.", "At 300 K the mean linear coefficient is 16.1 × 10⁻⁶/K. The mean coefficient is 8.7 at 100 K, 14.0 at 200 K, 17.0 at 400 K, 17.5 at 500 K, 17.9 at 700 K and 18.1 at 1000 K, and averages 17.6 from 300 to 1000 K. The modes and the stiffness are kept as at 0 K, so a real crystal's coefficient usually rises further when hot.", "At 300 K the coefficient is the mean Grüneisen parameter, 1.39, times the heat capacity, 2.80 J/(K cm³), over three times the bulk modulus, 80.6 GPa by Reuss's bound, all at the volume that zero-point motion gives at 0 K. The first two multiply to the thermal pressure coefficient, by which the pressure rises at fixed volume: 3.89 MPa/K.", "The lowest third of the modes, at 111 cm⁻¹ on average and with 47% of their kinetic energy on K, have a Grüneisen parameter of 1.42, and add 5.9 × 10⁻⁶/K to the mean coefficient. For the middle third (179 cm⁻¹, 67% on F) those are 0.97 and 3.9, and for the highest (351 cm⁻¹, 78% on F) 1.86 and 6.3.", "Zero-point motion changes the static crystal's volume by +0.95%, and warming to 300 K by a further +0.92%. That takes the bulk modulus from the static crystal's 83.8 GPa to 77.6. The heat capacity at 300 K is 22.5 J/(K·mol of atoms) at constant volume, and 22.9 at constant pressure."]}, "run_times": {"this_calculation": ["The learned potential PET-MAD, relaxation (5 atoms): 12 s on 4 vCPUs (AMD EPYC).", "The learned potential PET-MAD, relaxation, and quasi-harmonic phonons in supercells (5-atom unit cell): 75 s on 4 vCPUs (AMD EPYC).", "Together these used 5.8 vCPU-minutes."]}}